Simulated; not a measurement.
{"formula": "Sr2PtSn", "space_group": "P2_1/m", "property": "electric field gradients and quadrupole couplings", "method": {"name": "r²SCAN", "program": "dft", "known_error": "These runs use's own PAW data, which differ from the ground state's."}, "notes": ["The gradients are for atoms at rest. Vzz is the tensor's principal value of largest size. A coupling is the size of eQVzz/h, for the isotope's tabulated quadrupole moment Q (Stone, IAEA, INDC(NDS)-0833, 2021). A site's number counts its element's sites in the structure's order.", "Spin–orbit coupling is left out, which can move the gradients at and beside Pt and Sn. In our tests it moved some heavy elements' by next to nothing, and Bi's in Bi₂Se₃ by over half.", "We haven't compared a gradient at Pt with measurement, so the known error doesn't cover it."], "caution": "Some of these results are doubtful; see the notes after them.", "values": {"sites": {"Sr1": {"Vzz_1e21_V_per_m2": -2.86, "asymmetry": 0.93, "isotope": "87Sr", "quadrupole_coupling_size_MHz": 21.1, "highest_NQR_line_MHz": 3.25}, "Sr2": {"Vzz_1e21_V_per_m2": 1.96, "asymmetry": 0.36, "isotope": "87Sr", "quadrupole_coupling_size_MHz": 14.4, "highest_NQR_line_MHz": 2.38}, "Pt": {"Vzz_1e21_V_per_m2": -43.6, "asymmetry": 0.16, "Vzz_axis": "along b"}, "Sn": {"Vzz_1e21_V_per_m2": 6.67, "asymmetry": 0.13}}}, "structure": {"cell": {"a": 5.884, "b": 4.883, "c": 8.98, "beta": 101.73}, "sites": [["Sr", "2e", 0.2093, 0.25, 0.4412], ["Sr", "2e", 0.7262, 0.25, 0.9149], ["Pt", "2e", 0.1725, 0.25, 0.7764], ["Sn", "2e", 0.6673, 0.25, 0.2692]], "relaxed_in": "r²SCAN", "starting_structure": "a calculated one from the Alexandria database"}, "ground_state": {"method": "r²SCAN", "program": "dft", "energy_above_hull_meV_per_atom": 72, "magnetic_order": "none"}, "notes_on_the_results": {"notes": ["By Löwdin's projections in the DFT code, Pt's d orbitals hold 9.20 electrons, and dxy + dx²−y² − (dxz + dyz)/2 − dz² is +0.13, with z along the axis of Vzz. These counts move charge from anions to cations, so they compare only between sites with like neighbours, and to about 0.03 electron. A positive imbalance makes Vzz more positive, but uneven p orbitals, which aren't counted, often outweigh it.", "The gradient at Pt is what is left of large parts that cancel.", "At Sr1, Sr2 and Sn, a coarser mesh of k-points may change the gradient by up to a quarter, or by 0.04 × 10²¹ V/m² where it is small.", "Where the asymmetry is near 1, Vzz's sign and axis say little."]}, "run_times": {"this_property": ["r²SCAN single point with electric field gradients (8 atoms, 1,638 k-points): 1.9 min on 16 vCPUs (Intel Xeon).", "r²SCAN single point with electric field gradients on a coarser k-mesh as a check (8 atoms, 770 k-points): 69 s on 4 vCPUs (Intel Xeon).", "r²SCAN single point (8 atoms, 350 k-points): 16 s on 16 vCPUs (AMD EPYC).", "Together these used 40 vCPU-minutes."]}}